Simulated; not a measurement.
{"formula": "Sc8Te", "space_group": "I4/mmm", "property": "magnetic moments under pressure", "method": {"name": "r²SCAN, from cells of slightly less and more volume with the shape and atoms relaxed, at 0 K", "program": "dft", "known_error": "In our tests of r²SCAN on three strongly magnetic metals, the net moment's fall with pressure was within 12% of the measured one in two of them, but three times too small in YFe₂, and in 29 crystals whose d ln m/d ln V was 1 or more, another meta-GGA found no magnetic order in half, and typically differed by a factor of two in the rest."}, "notes": ["The values leave out spin–orbit coupling."], "caution": "The crystal's structure or ground state is in some doubt; see the notes after the results.", "values": {"log_moment_slope_with_log_volume": 0.87, "hydrostatic_bulk_modulus_GPa": 57.7}, "structure": {"cell": {"a": 10.008, "c": 4.321}, "sites": [["Sc", "8h", 0.3355, 0.3355, 0], ["Sc", "8i", 0.3375, 0, 0], ["Te", "2a", 0, 0, 0]], "relaxed_in": "r²SCAN", "starting_structure": "a calculated one from the Alexandria database"}, "ground_state": {"method": "r²SCAN", "program": "dft", "energy_above_hull_meV_per_atom": 135, "magnetic_order": "ferrimagnetic", "kind_of_order_is_decided_in_this_method": false}, "notes_on_the_results": {"notes": ["With 2% less and more volume (steps of 0.02 in ln V), and the shape and atoms relaxed, in the same magnetic order, the pressure changes by +1.20 and −1.11 GPa, which is a bulk modulus of 57.7 GPa. Each 1% of volume changes a by 0.37% and c by 0.26%.", "The integral of the spin density's size, which is 0.49 μB per atom, changes by −1.84% when squeezed and by +1.63% when stretched, so d ln m/d ln V is 0.87. The net moment changes by +0.023 and −0.026 μB per formula unit.", "The remaining notes are on the crystal's structure and ground state.", "Started from a learned potential's guess instead, DFT relaxes the crystal into another form, with space group I4/mmm and 24.36 Å³ per atom, which is 11 meV per atom lower.", "Another structure of this formula, one built by analogy with a form of Lu₈Te, in space group P-62m, lies 122 meV per atom below the crystal.", "The magnetic order is undecided, since the lowest states are too close to rank with confidence. DFT often gives a metal weak moments that the real one lacks, so this one's may not be real."]}, "run_times": {"this_property": ["r²SCAN relaxation in a fixed cell, 7 runs (9 atoms, 648 k-points, spin-polarised): from 31 s (2 steps) to 50 s (3 steps) on 16 vCPUs (AMD EPYC), summing to 4.7 min."]}}